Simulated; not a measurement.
{"formula": "RbHoSeS", "space_group": "R3m", "property": "relaxed structure and formation energy", "method": {"name": "r²SCAN+rVV10", "program": "our DFT code"}, "notes": ["A learned potential took the relaxation's first steps, and DFT finished it. No distortion of lower symmetry was looked for, except any that an order of spins or orbitals brings, so the crystal may be unstable against one.", "The hull is built from a list of measured and predicted phases of these elements, in the same method. Most of those were relaxed by a learned potential and then loosely by DFT, which in a few left the potential's cell as it was.", "Our list of phases has no other structure of this formula, so none was compared.", "Ho is calculated as trivalent, with its 4f electrons held in the core, so their moment and levels are left out. Its PAW file is pslibrary's, regenerated with an added f projector that was set by agreement with VASP.", "Holding 4f in the core leaves false steps in formation energy from one lanthanide to the next. The energy above the hull mostly cancels these steps. A frozen 4f shell overstates the lanthanides' contraction. In our r²SCAN tests against measured cells, insulators' volumes were typically 2% too large with Pr or Nd and 1 to 2% too small with Dy to Tm, against 0.5% too large with Y, La or Lu.", "The gap in r²SCAN+rVV10 is usually too narrow, but the 4f levels that are left out, above all Pr's and Tb's, can really lie inside a wide gap, and make the real one narrower still."], "structure": {"cell": {"a": 4.09, "c": 23.264}, "sites": [["Rb", "3a", 0, 0, 0], ["Ho", "3a", 0, 0, 0.4948], ["Se", "3a", 0, 0, 0.23], ["S", "3a", 0, 0, 0.7669]], "relaxed_in": "r²SCAN+rVV10", "before_relaxation": {"source": "a calculated one from the Open Quantum Materials Database", "space_group": "R3m", "cell": {"a": 4.14, "c": 23.505}, "sites": [["Rb", "3a", 0, 0, 0], ["Ho", "3a", 0, 0, 0.4955], ["Se", "3a", 0, 0, 0.2307], ["S", "3a", 0, 0, 0.7684]]}}, "values": {"formation_energy_eV_per_atom": -2.105, "energy_above_hull_meV_per_atom": 5, "band_gap_eV": 2.33, "gap_is_direct": false, "least_direct_gap_eV": 3.08, "density_g_per_cm3": 5.34, "volume_Å3_per_atom": 28.08, "magnetic_order_without_4f_moments": "none", "dimensions_of_bonding": 3, "is_polar": true, "nearest_neighbours_Å": {"Ho–S": 2.76, "Ho–Se": 2.85, "Rb–S": 3.32}, "neighbours": {"Rb": "3 S at 3.32 Å and 3 Se at 3.37 Å [RbS₃Se₃ octahedron, angles 75 to 105°]", "Ho": "3 S at 2.76 Å and 3 Se at 2.85 Å [HoS₃Se₃ octahedron, angles 86 to 96°]", "Se": "3 Ho at 2.85 Å and 3 Rb at 3.37 Å", "S": "3 Ho at 2.76 Å and 3 Rb at 3.32 Å"}, "lowest_mixture_of_other_formulas": [{"formula": "RbHoS2", "space_group": "R-3m", "share_of_atoms": 0.5, "formation_energy_eV_per_atom": -2.183, "structure_is_from": "the Materials Project"}, {"formula": "RbHoSe2", "space_group": "R-3m", "share_of_atoms": 0.5, "formation_energy_eV_per_atom": -2.038, "structure_is_from": "the Materials Project"}], "energy_above_that_mixture_meV_per_atom": 5}, "notes_on_the_results": {"notes": ["Through its 3 Se and 3 S, Ho shares edges with 6 Ho. That count leaves out Rb.", "The formation energy is relative to bcc Rb, hcp Ho (taken without spin, though weak 5d moments would lower that metal by about 20 meV per atom in r²SCAN with 4f frozen), trigonal Se and orthorhombic S₈.", "No moments survive from a start with parallel spins.", "The band gap is indirect, from Γ to the zone-boundary point k = (0, 0.5, 1). The least direct gap lies at the zone-boundary point k = (0, 0.5, 1). Here k is in the reciprocal axes of the conventional cell."], "on_the_method": {"known_error": "On compounds with a large volume per atom in our tests, it missed measured formation enthalpies by 0.06 eV per atom and volumes by 1.7% on average. Its competing phases and elements may have used any of our builds. Put on one zero, their energies agreed within 0.13 meV per atom in nine of ten, but about one magnetic run in fifty ended in another state."}}, "run_times": {"relaxation_and_ground_state": ["The learned potential PET-OMat, first guess at the structure, which DFT may not use (4 atoms): 10 s on 4 vCPUs (AMD EPYC).", "Our DFT code, r²SCAN+rVV10 single point, 2 runs (4 atoms): 11 s (392 k-points) and 20 s (100 k-points, spin-polarised) on 4 vCPUs (Intel Xeon).", "Our DFT code, r²SCAN+rVV10 relaxation (4 atoms, 100 k-points, 5 steps): 7 s on 4 vCPUs (Intel Xeon).", "Our DFT code, r²SCAN+rVV10 single point with band energies, 2 runs (4 atoms, 100 k-points): 6 s (bands at 8 k-points) and 13 s (bands at 68 k-points) on 4 vCPUs (Intel Xeon).", "Together these used 4.5 vCPU-minutes."]}}